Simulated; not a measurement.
{"step": "Ir(acac)3* → Ir(acac)2* + acac*", "abbreviations": {"acac": "acetylacetonate, C5H7O2"}, "face": "Ir(211)", "about": "Part of a network of reactions for the thermal atomic layer deposition of Ir on itself. The slab was cut from the crystal at rev-vdW-DF2's lattice (a = 3.859 Å), and is 8.5 Å thick, with its lowest 50% of atoms held. It has (111) terraces three atoms wide, between (100) steps. In rev-vdW-DF2's tests of this slab with Cl, CO and an adatom, a finer k-mesh than the energies' moved an energy of adsorption by up to 0.008 eV (0.4%), a wider cell (where the site was the same) by 0.009 eV (0.5%), and more held layers by 0.02 eV (1.2%), where the percentages are of those energies' mean size.", "method": "Plane-wave PAW DFT in our DFT code. rev-vdW-DF2 made the structures and vibrations, from starts that learned potentials proposed, and r²SCAN+rVV10, optB88-vdW and RPBE are single points on those structures. optB88-vdW is close kin to rev-vdW-DF2, so their agreement shows little, and RPBE has no dispersion, so it binds large fragments too weakly. A star marks what is adsorbed. Each fragment is alone in its cell on a clean face, where a film that grows is crowded and rough. Energies are electronic, with no zero-point energy unless they say so. The slab is Ir120, with its lowest 60 atoms held, in a cell of 1.82 nm² by 30 Å, with a dipole correction. Its k-mesh is 2×2 shifted for structures and 2×2 shifted for energies, which are extrapolated from a Gaussian smearing of 0.2 eV. Each energy had a search for lower electronic states. rev-vdW-DF2's also tested for a magnet, and the other methods have spin only where it found one. Wavenumbers are with the slab held still, so by the reduced mass the stretch of a bond to one of its atoms is too low, by up to about half where that atom is much the lighter. Reactants and products are each at their lowest found, and apart, from runs that aren't among those timed here. For a metal complex that any cycle doses, a whole silane, H2, O2, O3 and N2O, that is only among the forms in which it lands from the gas. Free molecules and solids were relaxed in rev-vdW-DF2 too, in cells and meshes of their own, and each method has one cutoff for them and the slab. Atoms count as bonded within 1.22 times the sum of their covalent radii plus 0.1 Å, and hollows of different stacking aren't told apart.", "search": "The learned potential PET-MAD began 32 scans, and refined the lowest, which it also tried at 24 other places. Another learned potential climbed from 32 copies of the lowest tops. DFT tried 3 of the lowest paths, and a lower one may exist. Moves between sites and conformers are taken to be faster than the step. One calculator jumped between all these structures, which is the likely cause of any warning on its trajectory's energy.", "known_errors": ["Against 15 barriers of small molecules on Ru, Rh, Ir and NiAl, derived from measurements (three are those of functionals that match molecular beams, one of them RPBE), the mean absolute error was 0.41 eV (46% of the mean size) in rev-vdW-DF2, 0.50 (55%) in r²SCAN+rVV10, 0.35 (39%) in optB88-vdW and 0.16 (18%) in RPBE. On average rev-vdW-DF2 put the 7 from the gas 0.56 eV (77%) too low, the 5 splittings on the surface 0.29 eV (31%) too low and the 3 recombinations 0.28 eV (22%) too high. In rev-vdW-DF2, 29 differences between them of over 0.2 eV (0.87 on average) were 58% off, and 86% had the right sign. So rev-vdW-DF2 missed our pass mark (0.2 eV and 25%, with differences under 50% off and 85% right in sign). RPBE met it. Trends between faces are barely tested. No measured case had a halogen, a precursor or a large ligand, or was on Mo or a silicide.", "In all 26 whole reactions that were checked against tabulated enthalpies (of metal halides, carbonyls and RuO₄), all four methods put the way from the gaseous precursor to the film too far uphill, by a mean 1.6 to 1.9 eV a molecule (47% to 57% of the mean size). Their spread doesn't show this error, and how it's shared among the steps is unknown.", "A random 162 steps were searched again on PET-MAD alone, about three times as hard and from another seed. In rev-vdW-DF2 its top was over 0.1 eV lower (about 14% of a typical barrier) in 24, and that much higher in 11. Only 10 of the lower ones were converged saddles that lead to the products, and those were at most 0.5 eV lower.", "As a test of the program alone, VASP made r²SCAN+rVV10 single points on the same structures for 1099 steps of smaller fragments without spin. Its barriers differed from our DFT code's by a mean 0.004 eV (0.6% of their mean size), and by at most 0.03."], "outcome": "The top is a saddle that was converged on DFT's forces, with a negative curvature along its mode. DFT relaxations from its two sides gave the structures before and after it. Those could stop at 0.05 eV/Å, so either may be a shelf and no true minimum. It's the highest point of a path of several stages, not all of which DFT followed. The reactants are still whole on both sides of this saddle, so it only changes how they're bound. A further search went on from there towards the products, and its top lies 0.95 eV lower in rev-vdW-DF2.", "top_above_the_reactants_eV": {"rev-vdW-DF2": 1.22, "r²SCAN+rVV10": 1.22, "optB88-vdW": 1.21, "RPBE": 1.51, "range": "0.30 eV, 23% of their mean size (0.01 eV without RPBE)"}, "top_above_the_free_molecule_eV": {"rev-vdW-DF2": -2.01, "r²SCAN+rVV10": -2.77, "optB88-vdW": -2.12, "RPBE": 1.17, "range": "3.94 eV, 195% of their mean size (0.76 eV without RPBE)", "signs": "differ, but only by RPBE's"}, "reaction_energy_eV": {"rev-vdW-DF2": -3.38, "r²SCAN+rVV10": -3.73, "optB88-vdW": -3.03, "RPBE": -2.54, "range": "1.19 eV, 38% of their mean size (0.70 eV without RPBE)", "signs": "agree"}, "rates": {"about": "By transition-state theory, at kT/h over the highest in free energy of the top and the two sides, with no tunnelling, diffusion or count of equivalent paths. Where two fragments meet, a constant is per site, and is to be multiplied by both coverages. The adsorbate's atoms vibrate harmonically on a rigid slab, with imaginary modes and those under 50 cm⁻¹ raised to that, which understates the entropy of what is loosely bound.", "°C": [200, 300, 400], "forward": {"rev-vdW-DF2_zero_point_change_to_the_top_eV": -0.08, "rev-vdW-DF2_prefactor_over_the_top_at_300_°C_per_s": "2.0e+13", "log10_rate_constant_per_s": {"rev-vdW-DF2": [1.1, 3.3, 4.9], "r²SCAN+rVV10": [1.1, 3.3, 4.9], "optB88-vdW": [1.3, 3.4, 4.9], "RPBE": [-2.0, 0.7, 2.7], "range": [3.3, 2.7, 2.2], "range_without_RPBE": [0.2, 0.1, 0.0]}}, "backward": {"rev-vdW-DF2_zero_point_change_to_the_top_eV": 0.07, "rev-vdW-DF2_prefactor_over_the_top_at_300_°C_per_s": "3.1e+13", "log10_rate_constant_per_s": {"rev-vdW-DF2": [-36.2, -27.6, -21.5], "r²SCAN+rVV10": [-39.9, -30.6, -24.1], "optB88-vdW": [-32.4, -24.4, -18.8], "RPBE": [-30.3, -22.7, -17.4], "range": [9.6, 7.9, 6.7], "range_without_RPBE": [7.5, 6.2, 5.3]}}, "from_the_gas": {"about": "Of an ideal gas that is trapped at every collision, and then either leaves or takes this step, on 15 sites a nm².", "collisions_per_site_and_s_at_10_Pa": [3600.0, 3300.0, 3100.0], "log10_chance_per_collision": {"rev-vdW-DF2": [0.0, 0.0, 0.0], "r²SCAN+rVV10": [0.0, 0.0, 0.0], "optB88-vdW": [0.0, 0.0, 0.0], "RPBE": [-20.0, -17.9, -16.4], "range": [20.0, 17.9, 16.4], "range_without_RPBE": [0.0, 0.0, 0.0]}}}, "in_rev-vdW-DF2": {"apart": {"Ir(acac)3*": "C to 1 Ir (×3); O to 1 Ir", "Ir(acac)2*": "Ir to 5 Ir; C to 1 Ir (×4); O to 1 Ir (×2)", "acac*": "C to 1 Ir (×2); O to 1 Ir (×2)"}, "along_the_path": {"before": {"eV_against_the_top_on_the_structures_mesh": -1.15, "parting_Ir1–O21_Å": 2.02, "bonded": "C to 1 Ir (×3); O to 1 Ir"}, "top": {"eV_against_the_top_on_the_structures_mesh": 0.0, "parting_Ir1–O21_Å": 2.03, "bonded": "Ir to 1 Ir; C to 1 Ir (×3); O to 1 Ir"}, "after": {"eV_against_the_top_on_the_structures_mesh": -0.94, "parting_Ir1–O21_Å": 2.02, "bonded": "Ir to 1 Ir; C to 1 Ir (×3); C to 2 Ir; O to 1 Ir"}}, "at_the_top": {"bonds_to_the_slab_Å": {"Ir1–Ir(s)": [2.96], "C22–Ir(s)": [2.17], "C36–Ir(s)": [2.17], "C38–Ir(s)": [2.16], "O43–Ir(s)": [2.08]}, "own_bonds_Å": {"C2–C6": 1.5, "Ir1–O7": 2.02, "C6–O7": 1.28, "C6–C8": 1.41, "C8–C10": 1.39, "C10–C11": 1.5, "Ir1–O15": 2.01, "C10–O15": 1.3, "C16–C20": 1.51, "Ir1–O21": 2.03, "C20–O21": 1.29, "C20–C22": 1.46, "C22–C24": 1.49, "C24–C25": 1.5, "C24–O29": 1.23, "C30–C34": 1.5, "Ir1–O35": 2.01, "C34–O35": 1.28, "C34–C36": 1.44, "C36–C38": 1.45, "C38–C39": 1.51, "Ir1–O43": 2.04, "C38–O43": 1.41}, "bader_charge_e": -0.06, "bader_charges_e": {"Ir1": 1.41, "C2": 0.02, "C6": 0.76, "O7": -1.03, "C8": -0.04, "C10": 0.68, "C11": 0.03, "O15": -1.01, "C16": 0.02, "C20": 0.73, "O21": -1.07, "C22": -0.18, "C24": 0.94, "C25": -0.02, "O29": -1.08, "C30": 0.01, "C34": 0.78, "O35": -1.05, "C36": -0.11, "C38": 0.41, "C39": 0.04, "O43": -0.95}, "work_function_eV": {"clean": 5.53, "with_it": 3.89}, "d_band_centre_of_the_bonded_atoms_when_clean_eV": -1.9, "largest_move_of_a_slab_atom_Å": 0.12, "wavenumbers_cm-1": "93i 11i 31 37 45 51 63 72 75 87 91 94 104 112 124 127 163 165 174 183 184 189 205 210 222 226 240 254 268 268 277 286 299 303 373 389 404 421 431 435 453 465 475 533 537 556 575 585 619 625 639 643 680 689 770 793 805 827 886 894 927 929 941 965 974 988 989 1001 1004 1006 1007 1011 1014 1016 1018 1094 1102 1173 1181 1200 1237 1259 1292 1323 1336 1344 1347 1347 1349 1376 1385 1391 1393 1404 1405 1410 1412 1414 1418 1419 1424 1429 1438 1446 1478 1503 1533 1607 2629 2916 2916 2917 2934 2951 2953 2978 2982 2983 3006 3009 3013 3021 3024 3028 3037 3037 3054 3055 3114", "structure_Å": "Ir1 0.00 0.00 2.80; C2 3.54 0.06 5.18; H3 3.75 0.36 6.21; H4 3.83 -0.99 5.04; H5 4.15 0.66 4.49; C6 2.09 0.23 4.82; O7 1.75 -0.35 3.74; C8 1.24 0.99 5.66; H9 1.67 1.39 6.57; C10 -0.12 1.21 5.45; C11 -0.94 1.96 6.47; H12 -0.34 2.26 7.34; H13 -1.77 1.32 6.82; H14 -1.39 2.85 6.01; O15 -0.82 0.84 4.43; C16 -2.26 -3.66 2.91; H17 -2.26 -3.89 3.99; H18 -2.31 -4.59 2.33; H19 -3.16 -3.06 2.69; C20 -1.03 -2.85 2.60; O21 -0.97 -1.73 3.23; C22 0.09 -3.51 1.91; H23 0.02 -4.62 2.06; C24 1.48 -3.00 2.04; C25 2.53 -3.98 2.49; H26 3.53 -3.55 2.36; H27 2.35 -4.23 3.55; H28 2.46 -4.92 1.91; O29 1.77 -1.83 1.81; C30 0.90 4.15 2.47; H31 0.37 4.97 1.98; H32 1.02 4.37 3.54; H33 1.91 4.04 2.03; C34 0.15 2.86 2.34; O35 0.84 1.79 2.46; C36 -1.29 2.91 2.22; H37 -1.73 3.84 2.58; C38 -2.23 1.82 2.02; C39 -3.62 1.93 2.58; H40 -4.31 1.25 2.04; H41 -4.01 2.95 2.49; H42 -3.60 1.62 3.64; O43 -1.81 0.48 1.99; Ir(s) -1.16 0.01 0.07; Ir(s) -0.70 -2.68 0.07; Ir(s) -1.75 2.72 0.11"}}, "notes": ["Ir(acac)3* is taken as it lands from the gas, with no full bond from its Ir to the slab. A form with one may be much lower, and may be the one in which it lands on another face.", "Whatever has over nine atoms other than H is in a wider cell than the rest. Each energy is taken against its own cell's clean slab."], "run_times": ["a search for a fragment's poses with the learned potential PET-MAD (163 atoms): 3,095 s on 16 vCPUs (AMD EPYC).", "a search for a step's saddles with the learned potential PET-MAD, 2 runs (163 atoms): 3,280 to 7,291 s each on 16 vCPUs (AMD EPYC, Intel Xeon).", "rev-vdW-DF2 search for a saddle and its ends in our DFT code, with the learned potential PET-MAD choosing the steps, 2 runs (163 atoms): 3,835 to 9,291 s each on 16 vCPUs (Intel Xeon).", "rev-vdW-DF2 relaxation of a slab in our DFT code (120 atoms): 117 s on 16 vCPUs (AMD EPYC).", "rev-vdW-DF2 single point on a slab in our DFT code, with a search for lower electronic states, 3 runs (120 to 163 atoms): 68 to 645 s each on 16 vCPUs (AMD EPYC).", "r²SCAN+rVV10 single point on a slab in our DFT code, with a search for lower electronic states, 2 runs (120 to 163 atoms): 256 to 657 s each on 16 vCPUs (AMD EPYC, Intel Xeon).", "optB88-vdW single point on a slab in our DFT code, with a search for lower electronic states, 2 runs (120 to 163 atoms): 85 to 125 s each on 16 vCPUs (AMD EPYC).", "RPBE single point on a slab in our DFT code, with a search for lower electronic states, 2 runs (120 to 163 atoms): 68 to 130 s each on 16 vCPUs (AMD EPYC, Intel Xeon).", "searches for saddles and their ends with a learned potential, and not DFT (163 atoms): 31 s on one shared H100.", "rev-vdW-DF2 force constants of an adsorbate by finite differences in our DFT code, 8 runs (163 atoms): 1,696 to 7,396 s each on 16 vCPUs (AMD EPYC, Intel Xeon)."]}